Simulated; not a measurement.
{"formula": "Cs2CeAsS3Cl2", "space_group": "Pnma", "property": "a calculation that gave no result", "of": {"calculation": "harmonic phonons", "settings": {"functional": "r2SCAN", "listed": true}}, "method": {"name": "harmonic phonons, for the crystal as relaxed in r²SCAN+rVV10", "program": "dft"}, "notes": ["The remaining notes are on the crystal's structure and ground state.", "r²SCAN leaves the 4f electron of trivalent Ce at the Fermi level, which can make an insulator a metal. A partly filled 4f shell has several states in r²SCAN, and a calculation can end in one that is up to 0.1 eV per atom above the lowest.", "r²SCAN+rVV10 can choose the wrong magnetic order, or give one to a crystal that really has none."], "caution": "The crystal's structure or ground state is in some doubt; see the notes after the results.", "structure": {"cell": {"a": 17.655, "b": 6.579, "c": 9.362}, "sites": [["Cs", "4c", 0.0712, 0.25, 0.0415], ["Cs", "4c", 0.2797, 0.25, 0.3388], ["Ce", "4c", 0.4401, 0.25, 0.934], ["As", "4c", 0.1368, 0.25, 0.6282], ["S", "4c", 0.0914, 0.25, 0.4044], ["S", "8d", 0.062, 0.5049, 0.7007], ["Cl", "4c", 0.2787, 0.25, 0.9707], ["Cl", "4c", 0.3918, 0.25, 0.6411]], "relaxed_in": "r²SCAN+rVV10", "starting_structure": "a calculated one from the Materials Project"}, "ground_state": {"method": "r²SCAN+rVV10", "program": "dft", "energy_above_hull_meV_per_atom": 9, "magnetic_order": "ferromagnetic", "kind_of_order_is_decided_in_this_method": false}, "notes_on_the_results": {"notes": ["No spectrum is given, since one of its calculations didn't finish.", "The remaining notes are on the crystal's structure and ground state.", "The magnetic order is undecided, since the runs disagree on how the lowest states rank.", "The magnetic order is in doubt, since the runs that ranked the orders may have filled the orbitals differently.", "Beside the open 4f shell of trivalent Ce, the gap in r²SCAN+rVV10 usually opens at the 4f levels, and one of this size was typically a third of HSE06's in our tests."]}, "run_times": {"this_calculation": ["r²SCAN+rVV10 single point, 6 runs (spin-polarised): from 18 min to 2.1 h (both of those: 36 atoms, 64 k-points) on 32 vCPUs, summing to 7.2 h.", "r²SCAN+rVV10 single point, with its SCF unconverged, 20 runs (spin-polarised): from 57 min (36 atoms, 64 k-points) to 4.9 h (72 atoms, 32 k-points) on 16 vCPUs, summing to 43 h.", "r²SCAN+rVV10 single point, with its SCF unconverged, 5 runs (72 atoms, 32 k-points, spin-polarised): 86 to 98 min each on 32 vCPUs (AMD EPYC), summing to 7.8 h.", "r²SCAN+rVV10 single point, unfinished (72 atoms, 32 k-points, spin-polarised): 5.0 h on 16 vCPUs (AMD EPYC).", "Together these used 1239 vCPU-hours."]}}